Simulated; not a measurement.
{"series": "The slip by 1/2[1 -1 0] on (1 1 0) in fcc crystals", "what_changes": "the crystal", "about": "These values are gathered from the members' own records, and the series may have further members that aren't given here. A pair of members is compared in the methods that have both. The methods disagree on it if two put it in opposite orders, each by more than any stated margin, and it's otherwise too close to tell if one is within that margin. Signs are counted likewise. A percentage is null where the mean size is within the margin. Agreement between methods doesn't show that they're right.", "quantities": [{"quantity": "the highest energy on the straight path, in mJ/m²", "methods_and_checks": [{"for": ["Al", "Cu", "Ru", "Rh", "Pd", "Ag", "Ir", "Pt", "Au", "Pb"], "about": "r²SCAN relaxed a member in the DFT code, with plane waves and PAW, and any other functional is a single point on that structure, scaled to its own volume but for HSE06 and TASK. The energy of slip hasn't been checked against measurements."}, {"for": ["Co", "Ni"], "about": "The energy of slip hasn't been checked against measurements."}], "members": [{"member": "Al", "r2SCAN": 640.0, "PBEsol": 499.0, "RPBE": 446.0, "LDA": 492.0}, {"member": "Co"}, {"member": "Ni"}, {"member": "Cu", "r2SCAN": 772.0, "PBEsol": 797.0, "RPBE": 635.0, "LDA": 838.0}, {"member": "Ru", "r2SCAN": 1436.0, "PBEsol": 1538.0, "RPBE": 1325.0, "LDA": 1582.0}, {"member": "Rh", "r2SCAN": 1107.0, "PBEsol": 1228.0, "RPBE": 1004.0, "LDA": 1274.0}, {"member": "Pd", "r2SCAN": 601.0, "PBEsol": 732.0, "RPBE": 553.0, "LDA": 772.0}, {"member": "Ag", "r2SCAN": 418.0, "PBEsol": 503.0, "RPBE": 343.0, "LDA": 544.0}, {"member": "Ir", "r2SCAN": 1421.0, "PBEsol": 1509.0, "RPBE": 1289.0, "LDA": 1531.0}, {"member": "Pt", "r2SCAN": 549.0, "PBEsol": 697.0, "RPBE": 537.0, "LDA": 711.0}, {"member": "Au", "r2SCAN": 288.0, "PBEsol": 392.0, "RPBE": 255.0, "LDA": 403.0}, {"member": "Pb", "r2SCAN": 125.0, "PBEsol": 179.0, "RPBE": 150.0, "LDA": 174.0}]}]}